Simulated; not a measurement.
{"formula": "Na2LaScTe4", "space_group": "P2/m", "property": "relaxed structure and formation energy", "method": {"name": "r²SCAN+rVV10", "program": "dft"}, "notes": ["A learned potential took the relaxation's first steps, and DFT finished it. No distortion of lower symmetry was looked for, except any that an order of spins or orbitals brings, so the crystal may be unstable against one.", "The values with spin–orbit coupling rest on a further run, with no atom moved. All the others leave it out.", "The hull is built from a list of measured and predicted phases of these elements, in the same method. Most of those were relaxed by a learned potential and then loosely by DFT, which in a few left the potential's cell as it was.", "In our tests the cohesive energies of 22 transition metals missed by 0.4 eV per atom on average, and a compound carries its elements' errors in proportion.", "A label such as Na1 counts that element's sites, in the structure's order.", "The formation energy is relative to bcc Na, double hcp La, hcp Sc (ferromagnetic in r²SCAN+rVV10, unlike the real metal; the moments lower that metal by about 40 meV per Sc atom) and trigonal Te.", "Our list of phases has no other structure of this formula, so none was compared.", "The gap in r²SCAN+rVV10 is typically 20 to 30% too narrow, by our tests.", "With spin–orbit coupling a gap in r²SCAN+rVV10 is usually too narrow, so it needn't be nearer the real one than the gap without."], "structure": {"cell": {"a": 7.679, "b": 4.417, "c": 7.837, "beta": 108.94}, "sites": [["Na", "1a", 0, 0, 0], ["Na", "1e", 0.5, 0.5, 0], ["La", "1f", 0, 0.5, 0.5], ["Sc", "1g", 0.5, 0, 0.5], ["Te", "2m", 0.2674, 0, 0.7392], ["Te", "2n", 0.2765, 0.5, 0.2723]], "relaxed_in": "r²SCAN+rVV10", "before_relaxation": {"source": "a calculated one from the Alexandria database", "space_group": "P2/m", "cell": {"a": 7.721, "b": 4.446, "c": 7.962, "beta": 108.79}, "sites": [["Na", "1a", 0, 0, 0], ["Na", "1e", 0.5, 0.5, 0], ["La", "1f", 0, 0.5, 0.5], ["Sc", "1g", 0.5, 0, 0.5], ["Te", "2m", 0.2664, 0, 0.7355], ["Te", "2n", 0.2776, 0.5, 0.2757]]}}, "values": {"formation_energy_eV_per_atom": -1.498, "energy_above_hull_meV_per_atom": 29, "cohesive_energy_eV_per_atom": 4.09, "band_gap_eV": 1.3, "gap_is_direct": true, "least_direct_gap_eV": 1.3, "density_g_per_cm3": 4.89, "volume_Å3_per_atom": 31.43, "magnetic_order": "none", "formation_energy_with_spin_orbit_eV_per_atom": -1.491, "band_gap_with_spin_orbit_eV": 1.06, "least_direct_gap_with_spin_orbit_eV": 1.06, "dimensions_of_bonding": 3, "is_polar": false, "nearest_neighbours_Å": {"Sc–Te": 2.98, "Na–Te": 3.14, "La–Te": 3.18}, "neighbours": {"Na1": "6 Te (4 at 3.32 and 2 at 3.33 Å) [NaTe₆ octahedron, angles 84 to 96°]", "Na2": "6 Te at 3.14 Å [NaTe₆ octahedron, angles 83 to 97°]", "La": "6 Te (4 at 3.18 and 2 at 3.19 Å) [LaTe₆ octahedron, angles 85 to 95°]", "Sc": "6 Te (2 at 2.98 and 4 at 3.00 Å) [ScTe₆ octahedron, angles 85 to 95°]", "Te1": "1 Sc at 2.98 Å, 3 Na (2 at 3.14 and 1 at 3.33 Å) and 2 La at 3.18 Å", "Te2": "2 Sc at 3.00 Å, 3 Na (1 at 3.14 and 2 at 3.32 Å) and 1 La at 3.19 Å"}, "lowest_mixture_of_other_formulas": [{"formula": "NaLaTe2", "space_group": "R-3m", "share_of_atoms": 0.5, "formation_energy_eV_per_atom": -1.645, "structure_is_by_analogy": true}, {"formula": "NaScTe2", "space_group": "R-3m", "share_of_atoms": 0.5, "formation_energy_eV_per_atom": -1.409, "structure_is_by_analogy": true}], "energy_above_that_mixture_meV_per_atom": 29}, "notes_on_the_results": {"notes": ["Through its 6 Te, Na1 shares edges with 6 Na, 4 La and 2 Sc, and corners with 6 Sc. Through its 6 Te, Na2 shares edges with 6 Na, 2 La and 4 Sc, and corners with 6 La. Through its 6 Te, La shares edges with 6 Na, 2 La and 4 Sc, and corners with 6 Na. Through its 6 Te, Sc shares edges with 6 Na, 4 La and 2 Sc, and corners with 6 Na.", "No moments survive from a start with parallel spins.", "The band gap is direct, at Γ."], "on_the_method": {"known_error": "On compounds with a large volume per atom in our tests, it missed measured formation enthalpies by 0.06 eV per atom and volumes by 1.7% on average. Its competing phases and elements may have used any of our builds. Put on one zero, their energies agreed within 0.13 meV per atom in nine of ten, but about one magnetic run in fifty ended in another state."}}, "run_times": {"relaxation_and_ground_state": ["The learned potential PET-MAD, first guess at the structure, which DFT may not use (8 atoms): 9 s on 4 vCPUs (AMD EPYC).", "r²SCAN+rVV10 single point, 3 runs (8 atoms): from 7 s (36 k-points, spin-polarised) to 21 s (144 k-points) on 4 vCPUs, summing to 36 s.", "r²SCAN+rVV10 relaxation (8 atoms, 36 k-points, 4 steps): 17 s on 4 vCPUs (Intel Xeon).", "r²SCAN+rVV10 single point with band energies (8 atoms, 36 k-points, bands at 108 k-points): 9 s on 16 vCPUs (Intel Xeon).", "r²SCAN+rVV10 single point with band energies (8 atoms, 36 k-points, bands at 20 k-points): 8 s on 4 vCPUs (Intel Xeon).", "r²SCAN+rVV10+SOC single point with band energies, 2 runs (8 atoms, 32 k-points): 5 s (bands at 13 k-points) and 9 s (with a search for the band edges over many further k-points) on 16 vCPUs.", "Together these used 11 vCPU-minutes."]}}